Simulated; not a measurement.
{"formula": "Pt6Zn5Ge", "space_group": "Immm", "property": "Bader charges", "method": {"name": "r²SCAN, with Bader's analysis of the density", "program": "our DFT code", "known_error": "In our tests on over 100 crystals, our DFT code's and VASP's mean charges of an element differed by 0.01 e in the median, and by about 0.3 e at most, in perchlorates, where our DFT code's match a calculation with all the electrons."}, "notes": ["Sites are numbered by element in the order of the structure's list, and are given only where an element's atoms differ by 0.05 e or more.", "A Bader charge is not an oxidation state: in a salt it's usually smaller, and in an alloy it also counts how the atoms share the space.", "Our own script averages the atoms' charges, and gives any maximum of the density on a bond between two like atoms of a non-metal or metalloid to those atoms.", "Electrons between the atoms, as in an electride, count as an atom's unless the density has a maximum there.", "The values leave out spin–orbit coupling."], "values": {"mean_charges_e": {"Pt": -0.69, "Zn": 0.69, "Ge": 0.74}, "charges_of_unlike_sites_e": {"Pt1": -0.64, "Pt2": -0.72}, "mean_basin_volumes_Å3": {"Pt": 18.4, "Zn": 10.2, "Ge": 11.4}}, "structure": {"cell": {"a": 4.484, "b": 5.679, "c": 13.567}, "sites": [["Pt", "4g", 0, 0.2532, 0], ["Pt", "8l", 0, 0.2478, 0.3406], ["Zn", "2b", 0, 0.5, 0.5], ["Zn", "4i", 0, 0, 0.1703], ["Zn", "4j", 0.5, 0, 0.3237], ["Ge", "2c", 0.5, 0.5, 0]], "relaxed_in": "r²SCAN", "starting_structure": "a calculated one from the Alexandria database"}, "ground_state": {"method": "r²SCAN", "program": "our DFT code", "energy_above_hull_meV_per_atom": 89, "magnetic_order": "none"}, "run_times": {"this_property": ["Our DFT code, r²SCAN single point with Bader charges (12 atoms, 540 k-points): 21 s on 16 vCPUs (Intel Xeon)."]}}